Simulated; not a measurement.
{"formula": "DyNiZn", "space_group": "P-62m", "property": "Bader charges", "method": {"name": "r²SCAN, with Bader's analysis of the density", "program": "our DFT code", "known_error": "In our tests on ten compounds of lanthanides with 4f in the core, our DFT code's charge on the lanthanide was 0.03 to 0.08 e higher than VASP's, and no other element's differed by more."}, "notes": ["Sites are numbered by element in the order of the structure's list, and are given only where an element's atoms differ by 0.05 e or more.", "A Bader charge is not an oxidation state: in a salt it's usually smaller, and in an alloy it also counts how the atoms share the space.", "Our own script averages the atoms' charges, and gives any maximum of the density on a bond between two like atoms of a non-metal or metalloid to those atoms.", "Electrons between the atoms, as in an electride, count as an atom's unless the density has a maximum there.", "The remaining notes are on the crystal's structure and ground state.", "Dy is calculated as trivalent, with its 4f electrons held in the core, so their moment and levels are left out. Its PAW file is pslibrary's, regenerated with an added f projector that was set by agreement with VASP."], "values": {"mean_charges_e": {"Dy": 1.43, "Ni": -1.07, "Zn": -0.35}, "charges_of_unlike_sites_e": {"Ni1": -0.82, "Ni2": -1.2}, "mean_basin_volumes_Å3": {"Dy": 16.6, "Ni": 18.3, "Zn": 17.1}}, "structure": {"cell": {"a": 6.966, "c": 3.715}, "sites": [["Dy", "3f", 0.4103, 0, 0], ["Ni", "1a", 0, 0, 0], ["Ni", "2d", "1/3", "2/3", 0.5], ["Zn", "3g", 0.7594, 0, 0.5]], "relaxed_in": "r²SCAN", "starting_structure": "a calculated one from the Materials Project"}, "ground_state": {"method": "r²SCAN", "program": "our DFT code", "energy_above_hull_meV_per_atom": 1, "magnetic_order_without_4f_moments": "none"}, "run_times": {"this_property": ["Our DFT code, r²SCAN single point with Bader charges (9 atoms, 637 k-points): 45 s on 4 vCPUs (AMD EPYC)."]}}